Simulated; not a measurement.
{"formula": "Sc6Rh2O", "space_group": "P2_1/c", "property": "plasma frequency and Fermi velocity", "method": {"name": "r²SCAN", "program": "The DFT code and BoltzTraP2 26.3.1", "known_error": "In our tests on 28 metals, its plasma frequencies missed the measured ones by 13% in the median and were mostly too high, most of all in the magnets Fe and FeSn, at 1.7 and 2.6 times the measured."}, "notes": ["BoltzTraP2 interpolated the bands from 1358 irreducible k-points. The sums over the Fermi surface are at 300 K, without spin–orbit coupling. The plasma frequency is Drude's, unscreened. All electrons are taken to have one mean free path λ, which isn't calculated. Correlations that make electrons heavier are left out.", "These are the figures of the magnetic order that is given, and can change much with that order."], "caution": "The crystal's structure or ground state is in some doubt; see the notes after the results.", "structure": {"cell": {"a": 5.933, "b": 8.307, "c": 8.037, "beta": 123.65}, "sites": [["Sc", "4e", 0.1832, 0.0397, 0.3305], ["Sc", "4e", 0.215, 0.7407, 0.5654], ["Sc", "4e", 0.3432, 0.1283, 0.03], ["Rh", "4e", 0.2664, 0.078, 0.6826], ["O", "2a", 0, 0, 0]], "relaxed_in": "r²SCAN", "starting_structure": "a calculated one from the Alexandria database"}, "values": {"plasma_frequency_eV": 1.64, "rms_fermi_velocity_1e5_m_per_s": 1.63, "resistivity_times_mean_free_path_1e-16_ohm_m2": 33.1, "lowest_plasma_frequency_eV": 1.29, "highest_plasma_frequency_eV": 1.81, "resistivity_times_mean_free_path_along_best_axis_1e-16_ohm_m2": 27.8, "resistivity_times_mean_free_path_along_worst_axis_1e-16_ohm_m2": 49.9, "spin_polarisation_of_current_percent": 1}, "ground_state": {"method": "r²SCAN", "program": "dft", "energy_above_hull_meV_per_atom": 33, "magnetic_order": "ferromagnetic", "kind_of_order_is_decided_in_this_method": false}, "notes_on_the_results": {"notes": ["The plasma frequency is 1.81 eV along b, 1.76 at 15° from the normal to the bc plane and 1.29 at 15° from c, with a root mean square of 1.64.", "The resistivity times λ is 27.8 × 10⁻¹⁶ Ω m² along b, 28.9 at 11° from the normal to the bc plane and 49.9 at 11° from c, with a harmonic mean of 33.1.", "The mean plasma frequency is 1.16 eV for the majority spin and 1.15 eV for the minority spin, which add in squares. In these sums the two spins have 0.32 and 0.39 states per eV and atom, with root-mean-square velocities of 1.72 and 1.55 × 10⁵ m/s. With one relaxation time, the current's spin polarisation is 1%, in favour of the majority spin.", "The remaining notes are on the crystal's structure and ground state.", "The magnetic order is undecided, since the lowest states are too close to rank with confidence. DFT often gives a metal weak moments that the real one lacks, so this one's may not be real."]}, "run_times": {"this_property": ["r²SCAN single point with band energies, 9 runs (18 atoms, 270 k-points, spin-polarised): from 81 s (bands at 73 k-points) to 2.9 min (bands at 320 k-points) on 16 vCPUs, summing to 18 min.", "BoltzTraP2, band interpolation and Boltzmann transport, 4 runs (18 atoms, 17 bands): from 5 s (504 irreducible k-points) to 20 s (1,358 irreducible k-points) on 4 vCPUs (Intel Xeon), summing to 41 s.", "Together these used 4.8 vCPU-hours."]}}